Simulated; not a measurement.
{"formula": "Pb3SBr4", "space_group": "P2_1/m", "property": "relaxed structure and formation energy", "method": {"name": "r²SCAN+rVV10", "program": "dft"}, "notes": ["A learned potential took the relaxation's first steps, and DFT finished it. No distortion of lower symmetry was looked for, except any that an order of spins or orbitals brings, so the crystal may be unstable against one.", "The values with spin–orbit coupling rest on a further run, with no atom moved. All the others leave it out. In our tests on four compounds of Pb, formation energies lay 0.12 eV per atom below measured enthalpies on average without the coupling, and 0.03 below with it.", "The hull is built from a list of measured and predicted phases of these elements, in the same method. Most of those were relaxed by a learned potential and then loosely by DFT, which in a few left the potential's cell as it was.", "Without spin–orbit coupling, which lowers free atoms of Tl, Pb, Bi and Po, the cohesive energy is too high.", "A label such as Pb1 counts that element's sites, in the structure's order.", "The formation energy is relative to fcc Pb, orthorhombic S₈ and solid Br₂.", "Our list of phases has no other structure of this formula, so none was compared.", "Without spin–orbit coupling, the gap in r²SCAN+rVV10 of a halide of Tl or Pb is typically about 10% too narrow.", "With spin–orbit coupling a gap in r²SCAN+rVV10 is usually too narrow, so it needn't be nearer the real one than the gap without."], "values": {"formation_energy_eV_per_atom": -0.962, "energy_above_hull_meV_per_atom": 0, "cohesive_energy_eV_per_atom": 3.25, "band_gap_eV": 2.17, "gap_is_direct": false, "least_direct_gap_eV": 2.3, "density_g_per_cm3": 6.5, "volume_Å3_per_atom": 31.06, "magnetic_order": "none", "formation_energy_with_spin_orbit_eV_per_atom": -0.865, "band_gap_with_spin_orbit_eV": 1.85, "least_direct_gap_with_spin_orbit_eV": 1.93, "dimensions_of_bonding": 3, "is_polar": false, "nearest_neighbours_Å": {"Pb–S": 2.68, "Pb–Br": 2.97}, "neighbours": {"Pb1": "3 S (1 at 2.75 and 2 at 2.79 Å) and 4 Br (2 at 3.37 and 2 at 3.54 Å) [1 more Br at 4.10 Å]", "Pb2": "7 Br at 3.03 to 3.27 Å", "Pb3": "1 S at 2.68 Å and 6 Br (2 at 2.97, 2 at 3.25 and 2 at 3.54 Å) [1 more Br at 3.86 Å]", "S": "4 Pb (1 at 2.68, 1 at 2.75 and 2 at 2.79 Å)", "Br1 and Br4": "5 Pb at 3.06 to 3.54 Å", "Br2": "4 Pb (2 at 2.97 and 2 at 3.54 Å, the nearest two 95° apart)", "Br3": "3 Pb (2 at 3.03 and 1 at 3.09 Å)"}, "lowest_mixture_of_other_formulas": [{"formula": "PbBr2", "space_group": "Pnma", "share_of_atoms": 0.75, "formation_energy_eV_per_atom": -1.055, "structure_is_from": "the Materials Project"}, {"formula": "PbS", "space_group": "Fm-3m", "share_of_atoms": 0.25, "formation_energy_eV_per_atom": -0.671, "structure_is_from": "the Materials Project"}], "energy_above_that_mixture_meV_per_atom": -3}, "structure": {"cell": {"a": 8.154, "b": 4.365, "c": 14.245, "beta": 101.41}, "sites": [["Pb", "2e", 0.2028, 0.25, 0.0793], ["Pb", "2e", 0.7508, 0.25, 0.5508], ["Pb", "2e", 0.7849, 0.25, 0.2198], ["S", "2e", 0.8582, 0.25, 0.0444], ["Br", "2e", 0.1583, 0.25, 0.5808], ["Br", "2e", 0.4509, 0.25, 0.8556], ["Br", "2e", 0.4524, 0.25, 0.3785], ["Br", "2e", 0.9153, 0.25, 0.7662]], "relaxed_in": "r²SCAN+rVV10", "before_relaxation": {"source": "a guess, made by putting other elements into another crystal's structure, and relaxing or resizing it with learned potentials", "space_group": "P2_1/m", "cell": {"a": 8.327, "b": 4.403, "c": 14.577, "beta": 101.51}, "sites": [["Pb", "2e", 0.1984, 0.25, 0.0781], ["Pb", "2e", 0.7505, 0.25, 0.5471], ["Pb", "2e", 0.7932, 0.25, 0.2161], ["S", "2e", 0.861, 0.25, 0.043], ["Br", "2e", 0.1569, 0.25, 0.5801], ["Br", "2e", 0.4396, 0.25, 0.8528], ["Br", "2e", 0.45, 0.25, 0.3847], ["Br", "2e", 0.9124, 0.25, 0.7654]]}}, "notes_on_the_results": {"notes": ["Through its 3 S and 4 Br, Pb1 shares faces with 3 Pb, edges with 3 Pb, and corners with 8 Pb. Through its 7 Br, Pb2 shares edges with 9 Pb, and corners with 4 Pb. Through its 1 S and 6 Br, Pb3 shares faces with 3 Pb, edges with 4 Pb, and corners with 8 Pb.", "The relaxed crystal is itself among the listed phases, one built by analogy with a form of Pb₃SI₃Br.", "No moments survive from a start with parallel spins.", "The band gap is indirect, from the zone-boundary point k = (0.5, 0, 0) to Γ. The least direct gap lies at the zone-boundary point k = (0.5, 0, 0). Here k is in the reciprocal axes of the conventional cell."], "on_the_method": {"known_error": "On compounds with a large volume per atom in our tests, it missed measured formation enthalpies by 0.06 eV per atom and volumes by 1.7% on average. Its competing phases and elements may have used any of our builds. Put on one zero, their energies agreed within 0.13 meV per atom in nine of ten, but about one magnetic run in fifty ended in another state."}}, "run_times": {"relaxation_and_ground_state": ["The learned potential PET-MAD, first guess at the structure, which DFT may not use (16 atoms): 10 s on 4 vCPUs (AMD EPYC).", "r²SCAN+rVV10 single point, 2 runs (16 atoms): 19 s (12 k-points) and 23 s (18 k-points, spin-polarised) on 4 vCPUs (Intel Xeon).", "r²SCAN+rVV10 relaxation, 2 runs (16 atoms): 13 s (84 k-points, 2 steps) and 17 s (18 k-points, 8 steps) on 16 vCPUs (Intel Xeon).", "r²SCAN+rVV10 single point with band energies, 2 runs (16 atoms, 18 k-points): 11 s (bands at 22 k-points) and 14 s (bands at 54 k-points) on 16 vCPUs (Intel Xeon).", "r²SCAN+rVV10+SOC single point with band energies, 2 runs (16 atoms, 12 k-points): 14 s (with a search for the band edges over many further k-points) and 16 s (bands at 10 k-points) on 16 vCPUs (Intel Xeon).", "Together these used 26 vCPU-minutes."]}}